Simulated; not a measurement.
{"formula": "CsCuF5", "space_group": "Immm", "property": "altermagnetism and spin splitting", "method": {"name": "r²SCAN", "program": "dft", "known_error": "Its classing of a given order agreed with a second analysis for all 137 antiferromagnets in our tests, so it is as sure as the calculated order and structure."}, "notes": ["The remaining notes are on the crystal's structure and ground state.", "r²SCAN can choose the wrong magnetic order, or give one to a crystal that really has none."], "caution": "The crystal's structure or ground state is in some doubt; see the notes after the results.", "structure": {"cell": {"a": 3.919, "b": 6.86, "c": 8.436}, "sites": [["Cs", "2a", 0, 0, 0], ["Cu", "2c", 0.5, 0.5, 0], ["F", "2d", 0.5, 0, 0.5], ["F", "8l", 0, 0.1824, 0.3535]], "relaxed_in": "r²SCAN", "starting_structure": "a calculated one from the Alexandria database"}, "values": {"is_altermagnet": false, "largest_spin_moment_within_a_sphere_μB": 0.37}, "ground_state": {"method": "r²SCAN", "program": "dft", "energy_above_hull_meV_per_atom": 7, "magnetic_order": "antiferromagnetic"}, "notes_on_the_results": {"notes": ["In the calculated order, spins are opposed in all of the Cu–Cu pairs at 3.92 Å. The real crystal's pattern can be another.", "It isn't an altermagnet, since a translation takes one spin's atoms to the other's, which makes the two spins' bands the same at every k-point. None of the orders that were searched is one.", "The remaining notes are on the crystal's structure and ground state.", "The crystal lies 7 meV per atom above another structure of this formula, one from our own calculations in space group P-1.", "Without a U, the gap in r²SCAN of a compound with moments on an open d shell can be several times too narrow."]}}